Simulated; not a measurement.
{"formula": "Sr2Pd3Sn4Ge", "space_group": "P-4m2", "property": "relaxed structure and formation energy", "method": {"name": "r²SCAN", "program": "dft", "known_error": "On alloys and other crystals with few anions or none in our tests, it missed measured formation enthalpies by 0.05 eV per atom and volumes by 1.5% on average."}, "notes": ["The values with spin–orbit coupling rest on a further run, with no atom moved. All the others leave it out.", "The hull is built from a list of measured and predicted phases of these elements, in the same method. Most of those were relaxed by a learned potential and then loosely by DFT, which in a few left the potential's cell as it was.", "In our tests the cohesive energies of 22 transition metals missed by 0.4 eV per atom on average, and a compound carries its elements' errors in proportion.", "The states at the Fermi level are averaged over about 0.1 eV.", "A label such as Pd1 counts that element's sites, in the structure's order.", "Our list of phases has no other structure of this formula, so none was compared.", "r²SCAN puts grey tin, the reference for Sn, about 0.1 eV per atom too far below white tin, the metal (against the real difference in Mehl et al., arXiv:2010.07168). So a metal's formation energy can be about 0.1 eV too high for each Sn atom, as our fit to measured intermetallics also finds, with a wide scatter. That changes its energy above the hull only where elemental Sn is a competing phase."], "caution": "Some of these results are doubtful; see the notes after them.", "values": {"formation_energy_eV_per_atom": -0.63, "energy_above_hull_meV_per_atom": 45, "cohesive_energy_eV_per_atom": 3.91, "band_gap_eV": 0.0, "states_at_fermi_level_per_eV_per_atom": 0.38, "unenhanced_sommerfeld_coefficient_mJ_per_K2_per_mol_of_atoms": 0.89, "density_g_per_cm3": 7.28, "volume_Å3_per_atom": 23.75, "magnetic_order": "none", "formation_energy_with_spin_orbit_eV_per_atom": -0.626, "band_gap_with_spin_orbit_eV": 0.0, "states_at_fermi_level_with_spin_orbit_per_eV_per_atom": 0.38, "dimensions_of_bonding": 3, "is_polar": false, "nearest_neighbours_Å": {"Pd–Sn": 2.63, "Sn–Ge": 2.76, "Sr–Sn": 3.5}, "neighbours": {"Sr": "8 Sn (4 at 3.50 and 4 at 3.62 Å), 6 Pd (4 at 3.54 and 2 at 3.61 Å) and 2 Ge at 3.61 Å [1 more Sn at 4.29 Å]", "Pd1": "4 Sn at 2.76 Å, 4 Ge at 3.27 Å and 4 Sr at 3.61 Å", "Pd2": "5 Sn (1 at 2.63 and 4 at 2.71 Å) and 4 Sr at 3.54 Å", "Sn1 and Sn2": "4 Pd at 2.71 Å, 4 Sn at 3.27 Å and 4 Sr at 3.62 Å [distorted cuboctahedron]", "Sn3": "3 Pd (1 at 2.63 and 2 at 2.76 Å), 2 Ge at 2.76 Å and 4 Sr at 3.50 Å", "Ge": "4 Sn at 2.76 Å, 4 Pd at 3.27 Å and 4 Sr at 3.61 Å"}, "lowest_mixture_of_other_formulas": [{"formula": "Sr2Pd3Sn5", "space_group": "Ibam", "share_of_atoms": 0.8, "formation_energy_eV_per_atom": -0.682, "structure_is_from": "OQMD"}, {"formula": "SrPd2Ge2", "space_group": "I4/mmm", "share_of_atoms": 0.1, "formation_energy_eV_per_atom": -0.731, "structure_is_from": "the Materials Project"}, {"formula": "SrPdGe3", "space_group": "I4mm", "share_of_atoms": 0.1, "formation_energy_eV_per_atom": -0.561, "structure_is_from": "the Materials Project"}], "energy_above_that_mixture_meV_per_atom": 45}, "structure": {"cell": {"a": 4.619, "c": 11.135}, "sites": [["Sr", "2g", 0, 0.5, 0.2491], ["Pd", "1a", 0, 0, 0], ["Pd", "2g", 0, 0.5, 0.6275], ["Sn", "1c", 0.5, 0.5, 0.5], ["Sn", "1d", 0, 0, 0.5], ["Sn", "2g", 0, 0.5, 0.864], ["Ge", "1b", 0.5, 0.5, 0]], "relaxed_in": "r²SCAN", "before_relaxation": {"source": "a calculated one from the Alexandria database", "space_group": "P-4m2", "cell": {"a": 4.668, "c": 11.165}, "sites": [["Sr", "2g", 0, 0.5, 0.2477], ["Pd", "1a", 0, 0, 0], ["Pd", "2g", 0, 0.5, 0.6275], ["Sn", "1c", 0.5, 0.5, 0.5], ["Sn", "1d", 0, 0, 0.5], ["Sn", "2g", 0, 0.5, 0.8648], ["Ge", "1b", 0.5, 0.5, 0]]}}, "notes_on_the_results": {"notes": ["A learned potential took the relaxation's first steps, and DFT finished it. Its relaxation looked for no distortion of lower symmetry, except any that an order of spins or orbitals brings. A separate calculation of its harmonic phonons, in the same method, gave an imaginary mode. That may mean that the crystal would distort at 0 K, but in a metal or a magnet it can also be only an error of that calculation. These values are for the structure as given.", "The formation energy is relative to fcc Sr (ferromagnetic in r²SCAN, unlike the real metal; the moments lower it by about 8 meV per atom), fcc Pd (ferromagnetic in r²SCAN, unlike the real metal; the moments lower it by about 10 meV per atom), grey Sn and diamond Ge.", "No lower state came from starting with parallel or opposed spins."]}, "run_times": {"relaxation_and_ground_state": ["The learned potential PET-MAD, first guess at the structure, which DFT may not use (10 atoms): 12 s on 4 vCPUs (AMD EPYC).", "r²SCAN single point, 10 runs: from 9 s (10 atoms, 128 k-points, light settings) to 66 s (20 atoms, 64 k-points, spin-polarised, light settings) on 4 vCPUs (AMD EPYC), summing to 6.4 min.", "r²SCAN single point (20 atoms, 64 k-points, spin-polarised, light settings): 78 s on 16 vCPUs (AMD EPYC).", "r²SCAN relaxation (10 atoms, 192 k-points, 7 steps): 52 s on 16 vCPUs (Intel Xeon).", "r²SCAN single point with band energies (10 atoms, 196 k-points, bands at 93 k-points): 12 s on 16 vCPUs (AMD EPYC).", "r²SCAN single point with density of states (10 atoms, 147 k-points, 1,176-point k-mesh for the density of states): 12 s on 16 vCPUs (AMD EPYC).", "r²SCAN+SOC single point with density of states (10 atoms, 147 k-points, 1,176-point k-mesh for the density of states): 3.3 min on 16 vCPUs (Intel Xeon).", "Together these used 2.0 vCPU-hours."]}}